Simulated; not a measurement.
{"formula": "ZrZn2", "space_group": "P6_3/mmc", "property": "Bader charges", "method": {"name": "r²SCAN, with Bader's analysis of the density", "program": "our DFT code", "known_error": "In our tests on over 100 crystals, our DFT code's and VASP's mean charges of an element differed by 0.01 e in the median, and by about 0.3 e at most, in perchlorates, where our DFT code's match a calculation with all the electrons."}, "notes": ["A Bader charge is not an oxidation state: in a salt it's usually smaller, and in an alloy it also counts how the atoms share the space.", "Our own script averages the atoms' charges, and gives any maximum of the density on a bond between two like atoms of a non-metal or metalloid to those atoms.", "Electrons between the atoms, as in an electride, count as an atom's unless the density has a maximum there."], "values": {"mean_charges_e": {"Zr": 1.44, "Zn": -0.72}, "mean_basin_volumes_Å3": {"Zr": 15.7, "Zn": 17.8}}, "structure": {"cell": {"a": 4.244, "c": 6.565}, "sites": [["Zr", "2b", 0, 0, 0.25], ["Zn", "4f", "1/3", "2/3", 0.0286]], "relaxed_in": "r²SCAN", "starting_structure": "a calculated one from the Alexandria database"}, "ground_state": {"method": "r²SCAN", "program": "our DFT code", "energy_above_hull_meV_per_atom": 15, "magnetic_order": "none"}, "notes_on_the_results": {"notes": ["The remaining notes are on the crystal's structure and ground state.", "The crystal lies 15 meV per atom above another structure of this formula, a measured one (COD 1540924) in space group Fd-3m."]}, "run_times": {"this_property": ["Our DFT code, r²SCAN single point with Bader charges (6 atoms, 1,152 k-points): 17 s on 4 vCPUs (AMD EPYC)."]}}